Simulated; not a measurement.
{"formula": "BaAlSbS4", "space_group": "P2_1/m", "property": "orbital make-up of the electronic states", "method": {"name": "r²SCAN+rVV10, with Löwdin's projections of the states", "program": "our DFT code", "known_error": "In our tests on 61 crystals, our DFT code and VASP agreed within 0.05 eV on a centre and 1 point on a share nine times in ten, but another choice of orbitals often changes a share by 10 to 60% of itself, and typically moves a centre by 0.1 eV, or by 0.3 for an early metal's d and 0.7 for a metal's p."}, "notes": ["Our DFT code projects the states on free atoms' orbitals, made orthogonal by Löwdin's method, and our own script averages over energy, so counts and shares are approximate.", "A shell's centre is the mean energy of the middle 80% of its filled states, over all its element's atoms, and its marks are the means around their 10% and 90% points. Its count includes its share of the bonds, so a formally empty shell has one too.", "Energies are from the valence-band top, and states are counted down to −17 eV. A shell may have gaps between its marks, so its centre is a mean and needn't be a level. Weight in a distant band can pull a mark far out, and the centre too.", "The shares of the highest filled and the lowest empty state are means over any states that are degenerate with them. Those within 0.3 eV can differ, since a flatter band nearby can outweigh that state.", "The rest of the states lies in shells that aren't named, such as most elements' outer s, or in no orbital, as between the atoms. Most metals' empty p shells aren't projected on, so their neighbours' counts and shares take in part of that weight.", "The empty d shell of Ba is projected on for the shares, and not for the counts.", "The d shell of Ba is wide enough to take in part of the neighbours' states, so its weight in the filled states can be too high.", "These states are calculated without spin–orbit coupling, which would split Ba 5p and Sb 5p.", "The remaining notes are on the crystal's structure and ground state.", "The gap in r²SCAN+rVV10 is typically 20 to 30% too narrow, by our tests."], "structure": {"cell": {"a": 6.981, "b": 6.728, "c": 8.405, "beta": 108.27}, "sites": [["Ba", "2e", 0.2354, 0.25, 0.4612], ["Al", "2e", 0.7588, 0.25, 0.8156], ["Sb", "2e", 0.2771, 0.25, 0.0089], ["S", "2e", 0.8927, 0.25, 0.6135], ["S", "2e", 0.9591, 0.25, 0.0852], ["S", "4f", 0.4613, 0.0057, 0.2238]], "relaxed_in": "r²SCAN+rVV10", "starting_structure": "a calculated one from the Alexandria database"}, "values": {"filled_shells": {"Ba 5p": {"electrons_per_atom": 6.0, "centre_eV": -12.17, "lower_mark_eV": -12.9, "upper_mark_eV": -11.4}, "Al 3p": {"electrons_per_atom": 1.7, "centre_eV": null, "lower_mark_eV": null, "upper_mark_eV": -1.8}, "Sb 5s": {"electrons_per_atom": 1.8, "centre_eV": -7.88, "lower_mark_eV": -13.5, "upper_mark_eV": -1.1}, "Sb 5p": {"electrons_per_atom": 2.3, "centre_eV": null, "lower_mark_eV": null, "upper_mark_eV": -1.5}, "S 3p": {"electrons_per_atom": 4.9, "centre_eV": -1.97, "lower_mark_eV": -4.6, "upper_mark_eV": -0.4}}, "shares_within_0.3_eV_of_the_valence_band_top_percent": {"S 3p": 86, "Sb 5s": 5, "Ba 5d": 3, "Sb 5p": 3, "Al 3p": 1, "the rest": 2}, "shares_within_0.3_eV_of_the_conduction_band_bottom_percent": {"Sb 5p": 55, "S 3p": 20, "Ba 5d": 9, "Al 3p": 2, "the rest": 14}, "shares_of_the_highest_filled_state_percent": {"S 3p": 84, "Sb 5s": 8, "Sb 5p": 3, "Ba 5d": 2, "Al 3p": 1, "the rest": 2}, "shares_of_the_lowest_empty_state_percent": {"Sb 5p": 61, "S 3p": 19, "Ba 5d": 7, "Al 3p": 2, "the rest": 12}}, "ground_state": {"method": "r²SCAN+rVV10", "program": "our DFT code", "energy_above_hull_meV_per_atom": 84, "magnetic_order": "none"}, "notes_on_the_results": {"notes": ["Part of Al 3p lies far down, among the s bands, which pull its lower mark down to −13.0 eV, and can pull its centre too, which comes out at −6.62 eV, so neither is given as a value.", "Part of Sb 5p lies far down, among the s bands, which pull its lower mark down to −11.5 eV, and can pull its centre too, which comes out at −3.99 eV, so neither is given as a value.", "The highest energy at which Ba 5p holds most of the states is −11.75 eV, with no empty range between that and the next filled states."]}, "run_times": {"this_property": ["Our DFT code, r²SCAN+rVV10 single point with density of states, 2 runs (14 atoms, 4×4×4 k-mesh, 567-point k-mesh for the density of states): 36 to 41 s each on 16 vCPUs (AMD EPYC).", "Of these, the runs added for the analysis of the shells (methods run: r²SCAN+rVV10) used 11 vCPU-minutes.", "Of these, the runs added for the analysis of the band edges (methods run: r²SCAN+rVV10) used 9.6 vCPU-minutes.", "A calculation may also rest on runs that weren't added for it."]}}